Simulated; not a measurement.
{"formula": "IrAl3", "space_group": "P6_3/mmc", "property": "electron–phonon coupling and superconductivity", "method": {"name": "An attempt at harmonic phonons and their coupling to the electrons by linear response in PBEsol, with spin–orbit coupling", "program": "dft", "known_error": "In our tests on 11 heavy superconductors it gave 0.4 to 3.4 times the measured transition temperatures, and typically 0.8 times."}, "notes": ["The second relaxation has no spin–orbit coupling.", "It's in PBEsol since the DFT code's linear response in r²SCAN doesn't take spin–orbit coupling."], "structure": {"cell": {"a": 4.271, "c": 7.744}, "sites": [["Ir", "2c", "1/3", "2/3", 0.25], ["Al", "2b", 0, 0, 0.25], ["Al", "4f", "1/3", "2/3", 0.5798]], "relaxed_in": "r²SCAN", "starting_structure": "a calculated one from the Materials Project"}, "values": {"electron_phonon_coupling_lambda": null, "superconducting_temperature_K": null}, "ground_state": {"method": "r²SCAN", "program": "dft", "energy_above_hull_meV_per_atom": 0, "magnetic_order": "none"}, "notes_on_the_results": {"notes": ["No value is given. In PBEsol it has an imaginary harmonic phonon, of 3.5i meV at q = (0.33, 0.33, 0) in the reciprocal axes of the cell that is given, but the energy's curvature along that mode is only −0.079 eV/Å². That is small enough to be an error of the meshes or the functional. In that phonon, Al has 100% of the atoms' mean square displacement. That displacement is 61% in the plane of a and b and 39% along c. Of the mean square motion between Al and its nearest neighbours (Ir and Al), 5% is along the bonds and the rest across them. The run stops at the first phonon past about 2.5i meV, so any that it hadn't reached may be more strongly imaginary. There were 2 runs, in which the phonons' mesh, the k-points and the Fermi surface's mesh stood for supercells of the following widths. At 13, 38 and 102 Å, a calculated phonon was imaginary, at 3.8i meV. At 13, 51 and 102 Å, a calculated phonon was imaginary, at 3.5i meV. For the linear response, the crystal was first relaxed again in PBEsol, where its volume is 0.3% smaller."]}, "run_times": {"this_property": ["PBEsol single point, 2 runs (8 atoms): 5 s (81 k-points) and 8 s (1,008 k-points) on 4 vCPUs (AMD EPYC).", "PBEsol relaxation (8 atoms, 405 k-points, 5 steps): 10 s on 4 vCPUs (AMD EPYC).", "PBEsol+SOC DFPT electron–phonon coupling with its ground state, Boltzmann resistivity and Eliashberg equations, stopped early after an imaginary phonon, 2 runs (8 atoms, 18-point q-mesh): 13 min (486 k-points) and 16 min (1,152 k-points) on 60 vCPUs (AMD EPYC).", "Together these used 30 vCPU-hours."]}}